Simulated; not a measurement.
{"formula": "Rb2TlYCl6", "space_group": "P2_1/c", "property": "refractive index and optical absorption", "method": {"name": "r²SCAN+rVV10 by independent particles, moved to HSE06's gap, without excitons, local fields, phonons or spin–orbit coupling", "program": "dft", "known_error": "In our tests on 54 crystals with direct gaps over 1.2 eV, it missed the refractive index measured below the gap by 3% on average, while Abbe numbers were about a quarter too high, and absorption near the edge was often only half the measured."}, "notes": ["If p, d or f levels of Tl form a band edge, spin–orbit coupling mixes them, which can brighten a weak or forbidden transition, though not one that parity forbids.", "The onsets share the error of HSE06's gap. In our tests on ten halides of Tl or Pb, HSE06 without spin–orbit coupling missed the measured gap by 0.3 eV on average, either way.", "In our tests on five halides of Tl or Pb, HSE06's gap with the coupling was 0.4 to 1.0 eV narrower than the measured one.", "Coordinates of k are in the reciprocal axes of the conventional cell.", "The remaining notes are on the crystal's structure and ground state.", "The gap of a halide in r²SCAN+rVV10 is typically 25 to 35% too narrow, by our tests.", "With spin–orbit coupling a gap in r²SCAN+rVV10 is usually too narrow, so it needn't be nearer the real one than the gap without."], "caution": "Some of these results are doubtful; see the notes after them.", "structure": {"cell": {"a": 7.378, "b": 8.145, "c": 12.744, "beta": 122.61}, "sites": [["Rb", "4e", 0.2119, 0.0838, 0.7483], ["Tl", "2a", 0, 0, 0], ["Y", "2d", 0.5, 0, 0.5], ["Cl", "4e", 0.1567, 0.1673, 0.4518], ["Cl", "4e", 0.2772, 0.723, 0.4354], ["Cl", "4e", 0.3914, 0.0458, 0.269]], "relaxed_in": "r²SCAN+rVV10", "starting_structure": "a calculated one from the Alexandria database"}, "values": {"refractive_index_at_long_wavelengths": 1.72, "electronic_permittivity": 2.97, "refractive_index_at_589_nm": 1.76, "refractive_index_at_589_nm_by_polarisation": {"at 29° from a": 1.75, "at 61° from c": 1.76, "along b": 1.76}, "birefringence_at_long_wavelengths": 0.012, "birefringence_at_589_nm": 0.013, "abbe_number": 32, "onset_of_direct_absorption_at_1_per_μm_eV": 5.38, "onset_above_band_gap_eV": 0.1, "onset_of_direct_absorption_at_10_per_μm_eV": 5.51, "direct_absorption_at_589_nm_per_μm": 0, "efficiency_of_an_ideal_solar_cell_0.5_μm_thick_by_direct_absorption_percent": 0.0}, "ground_state": {"method": "r²SCAN+rVV10", "program": "dft", "energy_above_hull_meV_per_atom": 23, "magnetic_order": "none"}, "notes_on_the_results": {"notes": ["Every transition is moved up by 0.65 eV, which makes the least direct gap 5.30 eV, as in HSE06. The band gap in HSE06 is 5.28 eV, and without phonons nothing is absorbed between the two.", "The transition across r²SCAN+rVV10's least direct gap, at the zone-boundary point k = (0.5, 0, 0), is weak: its Kane energy 2|p|²/m is 0.03 eV, as a mean over polarisations. The first transition at that point whose mean Kane energy is 1 eV or more lies 0.12 eV higher.", "The polarisations' onsets lie close together: their spread, from where one reaches 1 per μm to where all do, is 0.05 eV.", "Up to 12 eV, the mean ε₂, smoothed by 0.1 eV, has peaks of 2.3 at 5.8 eV, 5.3 at 6.9 eV and 3.7 at 10.3 eV.", "Spin–orbit coupling, which is left out, narrows the least direct gap by 0.37 eV, and may move the onsets by as much."]}, "run_times": {"this_property": ["HSE06 single point with band energies (20 atoms, 12 k-points, bands at 8 k-points): 29 s on 16 vCPUs (AMD EPYC).", "r²SCAN+rVV10 single point with independent-particle optics (20 atoms, 36 k-points, 206 bands, k·p interpolation between the k-points): 24 s on 16 vCPUs (AMD EPYC).", "r²SCAN+rVV10 single point with independent-particle optics (20 atoms, 36 k-points, 1 k-point for the optics, 71 empty bands): 15 s on 16 vCPUs (AMD EPYC).", "Together these used 18 vCPU-minutes."]}}